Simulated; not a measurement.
{"formula": "Sr2Cu2Al3", "space_group": "C2/m", "property": "optical response and colour of a metal", "method": {"name": "r²SCAN", "program": "dft", "known_error": "In our tests on 21 metals, its reflectance near 633 nm missed the measured one by 4 percentage points in the median, but by 19 to 28 in copper, TiN and AuAl₂, and in an earlier test by 38 in VN."}, "notes": ["The spectrum is that of independent particles, without local fields or spin–orbit coupling. The free electrons' damping isn't calculated, but taken as 0.1 eV. The transitions between bands are smeared by 0.1 eV, and their lifetimes, which would smooth peaks and dips, are left out.", "A reflectance is a flat surface's at normal incidence, and the colour is that of its mirror reflection in daylight. They and ε are means over polarisations. The film is free-standing and has that mean ε, and the sunlight is AM1.5G. The sphere is far smaller than the wavelength, and a value for a range is a mean over photon energy. The dip is the lowest clear local minimum from 390 to 750 nm, and its place is only rough.", "r²SCAN puts the filled d bands of Cu too high, so any transitions from them begin too low, in a true metal by some tenths of an eV.", "The lowest plasmon is taken as the first energy at which ε₁ rises through zero with an ε₂ under 2, or under 5 if that zero is sharp. The strongest peak of energy loss can lie far higher. Over 8 eV ε₁ often grazes zero, so the plasmon can be many eV wide, and another zero could have counted. Its energy hasn't been tested against measurement."], "values": {"unscreened_plasma_energy_of_free_electrons_eV": 4.27, "least_unscreened_plasma_energy_over_polarisations_eV": 3.54, "polarisation_of_plasmon_and_onset": "in the direction in which the crystal conducts best", "lowest_plasmon_eV": 11.85, "interband_onset_eV": null, "reflectance_percent": {"450 nm": 52, "550 nm": 52, "633 nm": 54, "650 nm": 55}, "permittivity_at_633_nm": {"ε1": -3.5, "ε2": 17}, "dip_in_reflectance": {"wavelength_nm": 390, "reflectance_percent": 49}, "interband_ε2": {"0.5 eV": 49, "0.75 eV": 32, "1 eV": 26, "1.25 eV": 23, "1.5 eV": 20, "2 eV": 16, "3 eV": 9.9, "5 eV": 5.0}, "plasmonic_quality_−ε1/ε2_at_633_nm": 0.21, "colour_CIELAB": {"L*": 78, "a*": 2, "b*": 1, "C*": 2}, "sunlight_absorbed_by_an_opaque_piece_percent": 42, "daylight_through_a_10_nm_film_percent": 28, "width_of_hyperbolic_range_eV": 0.0, "absorption_of_a_small_sphere_in_water_um2_per_um3": {"400 to 700 nm": 19, "700 to 1350 nm": 6.6}, "mean_interband_ε2_from_800_to_2500_nm": 28}, "structure": {"cell": {"a": 11.487, "b": 4.192, "c": 7.596, "beta": 123.81}, "sites": [["Sr", "4i", 0.3674, 0, 0.2366], ["Cu", "4i", 0.3755, 0, 0.7989], ["Al", "2a", 0, 0, 0], ["Al", "4i", 0.1577, 0, 0.4301]], "relaxed_in": "r²SCAN", "starting_structure": "a calculated one from the Alexandria database"}, "ground_state": {"method": "r²SCAN", "program": "dft", "energy_above_hull_meV_per_atom": 40, "magnetic_order": "none"}, "notes_on_the_results": {"notes": ["The free electrons' plasma energy is 4.27 eV (4.8 along b, 4.4 at 59° from a and 3.5 at 25° from c). The plasmon is given for light polarised in the direction in which the crystal conducts best. That polarisation's ε₁ first rises through zero at 1.25 eV, but with an ε₂ of 23 that is too damped to count as a plasmon. The lowest zero that is sharp, or has little loss, is the plasmon at 11.85 eV.", "For light polarised in the direction in which the crystal conducts best, the ε₂ of the transitions between bands is already over 1 at 0.3 eV, the lowest energy that is looked at, so no onset is given. A clear window, in which it stays under 1 just above the plasmon, is looked for only where the plasmon lies under 5 eV.", "At 633 nm, by axis, ε is −5.9 + 18i along b, −4.9 + 20i at 59° from c and 0.21 + 13i at 25° from a. Depending on the polarisation, the reflectance runs from 45 to 59%, a contrast of 14 points.", "The absorption of a small sphere of it in water has no strong, clear peak between 0.5 and 5 eV, but rises to 117 μm² per μm³ by 5 eV. The sphere's plasmon needs ε₁ near −3.5 and a small ε₂.", "From 2.24 eV to 4.54 eV, ε₁ is negative for one polarisation and positive for another, and that is the widest of several such stretches. But to count as hyperbolic it has to be larger in size than ε₂ in both, and no such range is 0.05 eV wide. Within that stretch it comes nearest at 3.28 eV, where ε is −7.5 + 8.2i at 53° from c and 2.0 + 8.1i at 19° from a."]}, "run_times": {"this_property": ["r²SCAN single point with independent-particle optics (7 atoms, 432 k-points, 216-point k-mesh for the optics, 89 bands, k·p interpolation between the k-points): 69 s on 4 vCPUs (AMD EPYC)."]}}